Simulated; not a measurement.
{"what": "The least recoil energy that knocks Si off a surface, as in sputtering and in the ion step of plasma atomic layer etching", "surface": "bare NiSi(010), in the setting Pnma, whose b is the shortest axis", "kick": "It's given to the Si atom, 50° from the outward normal, towards one azimuth that was drawn at random from those with no atom straight ahead.", "series": "Other records change the material, its ending, the modifier, its coverage, the kicked atoms or the angle.", "method": "Born–Oppenheimer molecular dynamics in plane-wave PAW DFT, with r²SCAN in VASP, a cutoff of 400 eV and no dipole correction. It has a shifted 2×2 mesh, Gaussian smearing of 0.2 eV, whose free energy it follows, and the PAW files Ni and Si.", "search": "The kicked atoms are given one common velocity, and the rest start still, at 0 K. Velocity Verlet moves them on VASP's forces, with no thermostat and a time step that keeps each move under about 0.1 Å. As bonds stretch, the electrons are solved again from spin-polarised starts, and a lower state is taken. A trial near the threshold then goes back to about where that state became the lower. The energy that it still gains is added to the outward motion of the kicked atoms and their ligands. A trial ends once the leading atom has turned back, or has come clear, with whatever it carries, by 2.5 Å more than the covalent radii's sum and at least 4 Å, or by 0.8 Å less once it's over the whole slab and pulled by under 0.2 eV/Å. One that does neither in 1.6 ps or 700 steps, or that nears the slab's next image, counts as not leaving. One that is clear counts as leaving if it has energy to spare. That is its kinetic energy along the normal, less the binding that remains and the numerical drift of the total energy, of which a hot molecule, or one with atoms that weren't kicked, is charged only its rise's share. The binding comes from the slab and the fragment calculated apart, each neutral and as it stands. Kicks are tried until one that takes it off and one that doesn't lie within 6%. That assumes that a stronger kick never does less, which can fail where the atom runs into others or can take them with it. Where that seemed likely, a weaker kick was tried too.", "limits": "This is one site and one direction, and counts only the first flight. What leaves is taken to be neutral, and the electrons stay in their lowest state that was found. Their total spin is free to change, which a real flight may be too quick for, and would then cost more. There are no vibrations, which would spread the threshold, and no spin–orbit coupling, which would lower it for a heavy open-shell atom. It isn't the ion energy at which sputtering begins, since an ion passes on only part of its energy, and that has to be turned outwards.", "check_against_measurements": "Three thresholds in r²SCAN were checked against electron-beam damage. A threshold's largest part is the energy to free an atom, which was checked by 24 elements' cohesive energies, without zero-point or spin–orbit terms. In r²SCAN those are a mean of 0.36 eV (6%) off, and the differences between elements 0.51 eV (25%), of which 94% have the right sign. The three thresholds meet the marks that were set beforehand, and those differences miss theirs, of 20%. Neither check has a surface of this sort, so it's unchecked.", "slab": "Ni₄₀Si₄₀, over 113 Å². The slab was cut from the bulk crystal, with 5 atomic layers. The lowest 2 are held at the bulk's places. This five-layer slab takes a (1×2) distortion of up to 0.5 Å, which is calculated and not a measured one, and an adsorbate can change it. A search found a rearranged form of the unmodified surface that r²SCAN+rVV10 puts 0.12 eV a cell lower, which wasn't used. Its lattice is r²SCAN+rVV10's, from our DFT code. Its free atoms were relaxed in r²SCAN in VASP, to a largest force of 0.03 eV/Å.", "threshold_in_r²SCAN": {"eV": 12.1, "between_eV": [11.81, 12.45], "found": "as the middle of those two kicks, to within 2.6%", "the_Si_leaves_just_above_it_as": "Si", "ratio_to_the_frozen_removal_energy": 1.97, "note": "After a kick of 11.81 eV, Si turns back, with any bonds to the slab stretched far or broken. It then still has 5.1 eV of sideways motion, and wasn't followed further, so it might bounce off, and a kick under this threshold remove it in the end."}, "the_kicked_atoms": {"about": "In r²SCAN, before the kick. Bonds are judged by distance, up to 1.25 times the covalent radii's sum, but none is counted between a compound's cations, and only one for an H on a non-metal. Bader's charges scatter by about 0.1 e between like atoms.", "kicked_mass_Da": 28.1, "depth_of_the_Si_under_the_highest_atom_Å": 0.01, "bonds_to_the_rest_Å": {"Si–Ni": [2.22, 2.36, 2.37, 2.38], "Si–Si": [2.46]}, "in_the_way": "Going straight, a kicked Si would pass 1.92 Å from Ni 64. They're 2.36 Å apart at rest, and their covalent radii sum to 2.35. So it probably has to squeeze past, and the threshold may not be a measure of its bonds alone.", "Bader_charges_e": {"the_kicked_Si": 0.3, "mean_of_the_atoms_that_hold_it": {"Ni": -0.44, "Si": 0.5}}}, "frozen_removal_energy": {"about": "The energy to take the kicked atoms far away with every atom frozen, theirs and the slab's, as single points on the r²SCAN structure. The slab and the free atoms are each neutral, and each the lowest that a few starting spins led to. The other methods start from r²SCAN's electronic states, and only rVV10 has long-range dispersion. Nothing relaxes, so it's more than a desorption energy.", "eV": {"r²SCAN": 6.17, "r²SCAN+rVV10": 6.41, "PBEsol": 6.63, "RPBE": 5.37}, "the_methods": "agree that it costs energy", "spread_eV": 1.26, "spread_%_of_r²SCAN's": 20.4, "moments_in_r²SCAN_μB": {"free Si": 2, "the slab that is left": 0.0}}, "trials_in_r²SCAN": [{"kick_eV": 11.19, "outcome": "the Si turned back, while still moving fast sideways", "after_fs": 151, "steps_calculated": 111, "highest_rise_Å": 3.58, "gained_by_changes_of_spin_state_eV": 0.01, "drift_of_the_total_energy_%_of_the_kick": 0.5}, {"kick_eV": 11.81, "outcome": "the Si turned back, while still moving fast sideways", "after_fs": 211, "steps_calculated": 155, "highest_rise_Å": 4.09, "gained_by_changes_of_spin_state_eV": 0.01, "drift_of_the_total_energy_%_of_the_kick": 0.3}, {"kick_eV": 12.45, "outcome": "Si leaves", "after_fs": 146, "steps_calculated": 116, "highest_rise_Å": 4.54, "kinetic_energy_along_the_normal_eV": 0.19, "binding_that_remains_eV": 0.13, "spare_eV": 0.03, "gained_by_changes_of_spin_state_eV": 0.01, "drift_of_the_total_energy_%_of_the_kick": 0.3}, {"kick_eV": 13.14, "outcome": "Si leaves", "after_fs": 118, "steps_calculated": 100, "highest_rise_Å": 4.5, "kinetic_energy_along_the_normal_eV": 0.54, "binding_that_remains_eV": 0.13, "spare_eV": 0.37, "gained_by_changes_of_spin_state_eV": 0.01, "drift_of_the_total_energy_%_of_the_kick": 0.3}, {"kick_eV": 13.9, "outcome": "Si leaves", "after_fs": 105, "steps_calculated": 94, "highest_rise_Å": 4.51, "kinetic_energy_along_the_normal_eV": 0.91, "binding_that_remains_eV": 0.13, "spare_eV": 0.74, "gained_by_changes_of_spin_state_eV": 0.01, "drift_of_the_total_energy_%_of_the_kick": 0.2}], "the_slowest_flight_that_left": {"about": "In r²SCAN, after the kick of 12.45 eV. The rise, the kinetic energy and the pull are along the normal, for the centre of mass of the kicked atoms with any ligands that hung on them, less any that have broken away. Their moment is that within the PAW spheres, which hold only part of it.", "columns": ["fs", "rise_Å", "kinetic_energy_eV", "the_cell's_potential_energy_eV", "pull_back_eV_per_Å", "moment_μB"], "rows": [[8.89, 0.53, 5.08, 1.08, -0.27, 0.0], [17.2, 1.02, 5.37, 1.73, -0.3, 0.0], [25.71, 1.54, 4.96, 2.1, 1.83, 0.0], [34.53, 2.02, 3.84, 2.95, 2.6, 0.0], [44.98, 2.51, 2.55, 3.84, 2.55, 0.17], [58.55, 3.0, 1.43, 4.68, 1.95, 0.36], [78.31, 3.51, 0.68, 5.52, 0.99, 0.5], [106.02, 4.01, 0.35, 6.11, 0.43, 0.54], [142.91, 4.51, 0.2, 6.22, 0.21, 0.56]], "hardest_pull_eV_per_Å": 2.74, "at_a_rise_of_Å": 2.41, "as_Si_comes_clear": {"angle_from_the_normal_deg": 80, "kinetic_energy_of_its_sideways_motion_eV": 5.58, "kinetic_energy_of_the_slab_eV": 0.48, "largest_move_of_an_atom_of_the_slab_Å": 0.61}}, "least_energy_of_a_particle_that_could_give_the_kick": {"about": "By the kinematics of one elastic head-on collision, from the r²SCAN threshold. They hold only for one direct hit from behind the atom, as by an electron that has crossed a thin foil, and aren't thresholds for a plasma's ions.", "an_ion_eV": {"He": 27.8, "Ne": 12.5, "Ar": 12.5, "Kr": 16.1, "Xe": 20.9}, "an_electron_keV": 137.0}, "tests_of_the_method": {"The frozen removal energy in r²SCAN on a shifted 3×3 mesh": {"eV": 6.2, "difference_eV": 0.03, "difference_%": 0.6}}, "structure": {"about": "In Å, with atoms counted from 0.", "cell": [[10.179, 0.0, 0.0], [0.0, 11.095, 0.0], [0.0, 0.0, 20.6]], "symbols": ["Ni", "Ni", "Ni", "Ni", "Ni", "Ni", "Ni", "Ni", "Si", "Si", "Si", "Si", "Si", "Si", "Si", "Si", "Ni", "Ni", "Ni", "Ni", "Ni", "Ni", "Ni", "Ni", "Si", "Si", "Si", "Si", "Si", "Si", "Si", "Si", "Ni", "Ni", "Ni", "Ni", "Ni", "Ni", "Ni", "Ni", "Si", "Si", "Si", "Si", "Si", "Si", "Si", "Si", "Ni", "Ni", "Ni", "Ni", "Ni", "Ni", "Ni", "Ni", "Si", "Si", "Si", "Si", "Si", "Si", "Si", "Si", "Ni", "Ni", "Ni", "Ni", "Ni", "Ni", "Ni", "Ni", "Si", "Si", "Si", "Si", "Si", "Si", "Si", "Si"], "positions": [[2.504, 4.502, 2.0], [2.504, 10.049, 2.0], [7.593, 4.502, 2.0], [7.593, 10.049, 2.0], [5.048, 3.819, 2.0], [5.048, 9.367, 2.0], [10.138, 3.819, 2.0], [10.138, 9.367, 2.0], [1.636, 2.305, 2.0], [1.636, 7.853, 2.0], [6.726, 2.305, 2.0], [6.726, 7.853, 2.0], [4.181, 0.468, 2.0], [4.181, 6.016, 2.0], [9.271, 0.468, 2.0], [9.271, 6.016, 2.0], [0.041, 1.728, 3.674], [0.041, 7.276, 3.674], [5.131, 1.728, 3.674], [5.131, 7.276, 3.674], [2.586, 1.046, 3.674], [2.586, 6.593, 3.674], [7.676, 1.046, 3.674], [7.676, 6.593, 3.674], [0.908, 5.079, 3.674], [0.908, 10.626, 3.674], [5.998, 5.079, 3.674], [5.998, 10.626, 3.674], [3.453, 3.242, 3.674], [3.453, 8.79, 3.674], [8.543, 3.242, 3.674], [8.543, 8.79, 3.674], [2.476, 4.4, 5.366], [2.483, 10.138, 5.38], [7.565, 4.4, 5.366], [7.573, 10.137, 5.38], [5.029, 3.727, 5.382], [5.017, 9.462, 5.362], [10.119, 3.728, 5.381], [10.106, 9.462, 5.362], [1.62, 2.203, 5.431], [1.636, 8.007, 5.211], [6.709, 2.203, 5.431], [6.726, 8.006, 5.212], [4.163, 0.568, 5.43], [4.181, 5.86, 5.215], [9.253, 0.568, 5.43], [9.27, 5.86, 5.215], [10.171, 1.669, 7.26], [0.044, 7.255, 6.663], [5.082, 1.669, 7.261], [5.134, 7.255, 6.663], [2.538, 1.095, 7.261], [2.587, 6.611, 6.665], [7.628, 1.095, 7.26], [7.677, 6.611, 6.665], [0.89, 5.15, 6.938], [0.929, 10.546, 7.183], [5.979, 5.15, 6.939], [6.017, 10.545, 7.183], [3.481, 3.321, 7.189], [3.433, 8.715, 6.937], [8.57, 3.32, 7.188], [8.522, 8.715, 6.936], [2.465, 4.947, 8.566], [2.419, 9.685, 8.623], [7.555, 4.946, 8.565], [7.508, 9.684, 8.623], [4.971, 4.183, 8.631], [5.005, 8.918, 8.564], [10.06, 4.183, 8.631], [10.095, 8.919, 8.563], [1.585, 2.761, 8.646], [1.73, 7.455, 8.623], [6.674, 2.761, 8.645], [6.82, 7.454, 8.623], [4.128, 0.008, 8.652], [4.278, 6.412, 8.623], [9.217, 0.008, 8.651], [9.368, 6.411, 8.622]], "held_atoms": [0, 1, 2, 3, 4, 5, 6, 7, 8, 9, 10, 11, 12, 13, 14, 15, 16, 17, 18, 19, 20, 21, 22, 23, 24, 25, 26, 27, 28, 29, 30, 31], "kicked_atoms": [72], "direction_of_the_kick": [0.663, 0.384, 0.643], "moves_of_over_0.2_Å_by_the_end_of_the_trial_at_12.45_eV": {"Ni 48": [0.03, -0.03, -0.23], "Ni 52": [0.04, -0.08, -0.2], "Si 60": [-0.33, -0.12, 0.49], "Ni 64": [0.04, 0.41, 0.29], "Ni 68": [-0.06, 0.09, 0.23], "Ni 70": [0.09, 0.15, 0.14], "Si 72": [8.13, 4.09, 4.54], "Si 77": [0.22, 0.09, 0.29]}}, "run_times": ["r²SCAN relaxation in VASP (80 atoms): 1,479 s on 32 vCPUs (Intel Xeon).", "single point in VASP (r²SCAN), 7 runs (79 to 80 atoms): 190 to 1,282 s each on 32 vCPUs (AMD EPYC, Intel Xeon).", "single points of a free atom or molecule in VASP, in several spin states (r²SCAN) (1 atoms): 33 s on 16 vCPUs (AMD EPYC).", "a leg of a r²SCAN trajectory in VASP, 25 runs (80 atoms): 2,669 to 9,260 s each on 32 vCPUs (AMD EPYC, Intel Xeon).", "single points in VASP (r²SCAN, r²SCAN+rVV10, PBEsol, RPBE), 2 runs (79 to 80 atoms): 389 to 555 s each on 32 vCPUs (AMD EPYC).", "single points of a free atom or molecule in VASP, in several spin states (r²SCAN, r²SCAN+rVV10, PBEsol, RPBE) (1 atoms): 51 s on 16 vCPUs (AMD EPYC).", "r²SCAN single point in VASP, with Bader's charges by critic2 (80 atoms): 223 s on 32 vCPUs (Intel Xeon)."]}